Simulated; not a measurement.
{"formula": "MnIn3Br5", "space_group": "I4/mcm", "property": "band gap", "method": {"name": "HSE06, without phonons or spin–orbit coupling", "program": "dft", "known_error": "We have no test on such magnets, and in our tests on 44 magnetic insulators of 3d metals HSE06 missed the measured gap by 0.7 eV on average."}, "notes": ["HSE06 with spin–orbit coupling isn't set up here for magnets.", "Spin–orbit coupling, which is left out, may change this gap.", "Coordinates of k are in the reciprocal axes of the conventional cell.", "The remaining notes are on the crystal's structure and ground state.", "r²SCAN+U+rVV10 can choose the wrong magnetic order, or give one to a crystal that really has none."], "values": {"band_gap_eV": 2.27, "gap_type": "direct", "valence_top_at": "zone-boundary point k = (0, 0, 1)", "conduction_bottom_at": "zone-boundary point k = (0, 0, 1)", "least_direct_gap_eV": 2.27, "band_gap_with_spin_orbit_eV": null, "sizes_of_the_largest_moments_within_atomic_spheres_μB": {"Mn": 4.42}}, "structure": {"cell": {"a": 8.257, "c": 16.106}, "sites": [["Mn", "4b", 0, 0.5, 0.25], ["In", "4a", 0, 0, 0.25], ["In", "8h", 0.1458, 0.6458, 0], ["Br", "4c", 0, 0, 0], ["Br", "16l", 0.1672, 0.6672, 0.3483]], "relaxed_in": "r²SCAN+U+rVV10 (U = 1.7 eV on Mn)", "starting_structure": "a calculated one from the Alexandria database"}, "ground_state": {"method": "r²SCAN+U+rVV10", "program": "dft", "energy_above_hull_meV_per_atom": 41, "band_gap_eV": 1.91, "magnetic_order": "antiferromagnetic"}, "run_times": {"this_property": ["HSE06 single point with band energies (18 atoms, 16 k-points, bands at 1 k-point, spin-polarised): 2.4 min on 16 vCPUs (Intel Xeon).", "PBEsol+U single point (18 atoms, 9 k-points, spin-polarised): 16 s on 4 vCPUs (Intel Xeon).", "HSE06 single point (18 atoms, 16 k-points, spin-polarised): 80 s on 16 vCPUs (Intel Xeon).", "Together these used 61 vCPU-minutes."]}}